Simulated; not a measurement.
{"formula": "V5Mn6Ge", "space_group": "Cmmm", "property": "relaxed structure and formation energy", "method": {"name": "r²SCAN", "program": "dft", "known_error": "On magnetic metals in our tests, it missed measured formation enthalpies by 0.08 eV per atom and volumes by 2% on average. Its competing phases and elements may have used any of our builds. Put on one zero, their energies agreed within 0.13 meV per atom in nine of ten, but about one magnetic run in fifty ended in another state."}, "notes": ["A learned potential took the relaxation's first steps, and DFT finished it. No distortion of lower symmetry was looked for, except any that an order of spins or orbitals brings, so the crystal may be unstable against one.", "The hull is built from a list of measured and predicted phases of these elements, in the same method. Most of those were relaxed by a learned potential and then loosely by DFT, which in a few left the potential's cell as it was.", "In our tests the cohesive energies of 22 transition metals missed by 0.4 eV per atom on average, and a compound carries its elements' errors in proportion.", "The states at the Fermi level are averaged over about 0.1 eV.", "A label such as V1 counts that element's sites, in the structure's order.", "The formation energy is relative to bcc V, antiferromagnetic δ-Mn (lower in r²SCAN than its usual form) and diamond Ge.", "Our list of phases has no other structure of this formula, so none was compared.", "r²SCAN can give a metal moments that are too large, or that the real one lacks, and can choose the wrong order.", "r²SCAN's large moments on V made several metals' volumes over 5% too large in our tests."], "caution": "Some of these results are doubtful; see the notes after them.", "values": {"formation_energy_eV_per_atom": -0.252, "energy_above_hull_meV_per_atom": 0, "cohesive_energy_eV_per_atom": 4.14, "band_gap_eV": 0.0, "states_at_fermi_level_per_eV_per_atom": 0.39, "unenhanced_sommerfeld_coefficient_mJ_per_K2_per_mol_of_atoms": 0.91, "density_g_per_cm3": 6.74, "volume_Å3_per_atom": 13.48, "magnetic_order": "ferrimagnetic", "kind_of_order_is_decided_in_this_method": true, "net_moment_μB_per_formula_unit": 5.09, "dimensions_of_bonding": 3, "is_polar": false, "nearest_neighbours_Å": {"V–Mn": 2.57, "Mn–Ge": 2.62}, "neighbours": {"V1": "8 Mn (4 at 2.57 and 4 at 2.61 Å), 4 V at 3.00 Å and 2 Ge at 3.00 Å", "V2": "8 Mn (2 at 2.57, 2 at 2.58 and 4 at 2.59 Å) and 6 V at 3.00 Å", "V3": "8 Mn (2 at 2.59, 4 at 2.60 and 2 at 2.62 Å), 2 Ge at 2.97 Å and 4 V (2 at 3.00 and 2 at 3.06 Å)", "Mn1": "6 V (4 at 2.57 and 2 at 2.59 Å), 2 Ge at 2.62 Å and 6 Mn (1 at 2.92, 4 at 3.01 and 1 at 3.09 Å)", "Mn2": "7 V at 2.58 to 2.62 Å, 1 Ge at 2.62 Å and 6 Mn at 2.97 to 3.03 Å", "Ge": "8 Mn at 2.62 Å and 6 V (4 at 2.97 and 2 at 3.00 Å)"}, "lowest_mixture_of_other_formulas": [{"formula": "VMn", "space_group": "Pm-3m", "share_of_atoms": 0.667, "formation_energy_eV_per_atom": -0.224, "structure_is_from": "the Materials Project"}, {"formula": "Mn2VGe", "space_group": "Fm-3m", "share_of_atoms": 0.333, "formation_energy_eV_per_atom": -0.246, "structure_is_from": "the Materials Project"}], "energy_above_that_mixture_meV_per_atom": -21}, "structure": {"cell": {"a": 4.237, "b": 12.721, "c": 6.004}, "sites": [["V", "2a", 0, 0, 0], ["V", "4i", 0, 0.3334, 0], ["V", "4j", 0, 0.3367, 0.5], ["Mn", "4l", 0, 0.5, 0.2429], ["Mn", "8n", 0, 0.1682, 0.248], ["Ge", "2d", 0, 0, 0.5]], "relaxed_in": "r²SCAN", "before_relaxation": {"source": "a calculated one from the Alexandria database", "space_group": "Cmmm", "cell": {"a": 4.065, "b": 12.195, "c": 5.757}, "sites": [["V", "2a", 0, 0, 0], ["V", "4i", 0, 0.3325, 0], ["V", "4j", 0, 0.3362, 0.5], ["Mn", "4l", 0, 0.5, 0.2434], ["Mn", "8n", 0, 0.1693, 0.2479], ["Ge", "2d", 0, 0, 0.5]]}}, "notes_on_the_results": {"notes": ["A non-collinear magnetic order, of which none was calculated, is likely to be lower."]}, "run_times": {"relaxation_and_ground_state": ["The learned potential PET-OMat, first guess at the structure, which DFT may not use (12 atoms): 6 s on 4 vCPUs (AMD EPYC).", "r²SCAN single point (12 atoms, 72 k-points, spin-polarised): 3.9 min on 4 vCPUs (AMD EPYC).", "r²SCAN relaxation, 4 runs: from 11 s (12 atoms, 216 k-points, 7 steps) to 63 s (24 atoms, 150 k-points, spin-polarised, 7 steps) on 16 vCPUs (AMD EPYC), summing to 2.0 min.", "r²SCAN single point, 2 runs (12 atoms): 15 s (270 k-points, light settings) and 25 s (576 k-points) on 4 vCPUs (AMD EPYC).", "r²SCAN single point, 86 runs (spin-polarised): from 7 s to 38 s (both of those: 12 atoms, 270 k-points, light settings) on 16 vCPUs (AMD EPYC), summing to 26 min.", "r²SCAN single point with band energies (12 atoms, 540 k-points, bands at 220 k-points, spin-polarised): 38 s on 16 vCPUs (AMD EPYC).", "Together these used 8.0 vCPU-hours."]}}